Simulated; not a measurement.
{"formula": "Rh3Pt8Cu2", "space_group": "P-1", "property": "electric field gradients and quadrupole couplings", "method": {"name": "r²SCAN", "program": "dft", "known_error": "These runs use's own PAW data, which differ from the ground state's."}, "notes": ["The gradients are for atoms at rest. Vzz is the tensor's principal value of largest size. A coupling is the size of eQVzz/h, for the isotope's tabulated quadrupole moment Q (Stone, IAEA, INDC(NDS)-0833, 2021). A site's number counts its element's sites in the structure's order.", "Spin–orbit coupling is left out, which can move the gradients at and beside Pt. In our tests it moved some heavy elements' by next to nothing, and Bi's in Bi₂Se₃ by over half."], "caution": "Some of these results are doubtful; see the notes after them.", "values": {"sites": {"Rh1": {"Vzz_1e21_V_per_m2": -5.22, "asymmetry": 0.83}, "Rh2": {"Vzz_1e21_V_per_m2": -1.84, "asymmetry": 0.91}, "Pt1": {"Vzz_1e21_V_per_m2": 2.21, "asymmetry": 0.11, "Vzz_axis": "at 21° to its shortest bond (to Rh)"}, "Pt2": {"Vzz_1e21_V_per_m2": 2.06, "asymmetry": 0.78, "Vzz_axis": "at 22° to its shortest bond (to Cu)"}, "Pt3": {"Vzz_1e21_V_per_m2": 1.93, "asymmetry": 0.37, "Vzz_axis": "along its bonds to Pt and Rh"}, "Pt4": {"Vzz_1e21_V_per_m2": -2.78, "asymmetry": 0.38, "Vzz_axis": "at 17° to its shortest bond (to Cu)"}, "Cu": {"Vzz_1e21_V_per_m2": 0.51, "asymmetry": 0.56, "isotope": "63Cu", "quadrupole_coupling_size_MHz": 2.69, "highest_NQR_line_MHz": 1.42}}}, "structure": {"cell": {"a": 4.728, "b": 6.126, "c": 7.224, "alpha": 94.92, "beta": 109.08, "gamma": 105.08}, "sites": [["Rh", "1a", 0, 0, 0], ["Rh", "2i", 0.309, 0.6113, 0.541], ["Pt", "2i", 0.0722, 0.1578, 0.3827], ["Pt", "2i", 0.1579, 0.308, 0.7734], ["Pt", "2i", 0.2303, 0.4576, 0.1532], ["Pt", "2i", 0.4556, 0.9278, 0.2988], ["Cu", "2i", 0.3852, 0.7708, 0.9247]], "relaxed_in": "r²SCAN", "starting_structure": "a calculated one from the Alexandria database"}, "ground_state": {"method": "r²SCAN", "program": "dft", "energy_above_hull_meV_per_atom": 49, "magnetic_order": "none"}, "notes_on_the_results": {"notes": ["By Löwdin's projections in the DFT code, Pt1's d orbitals hold 8.91 electrons, and dxy + dx²−y² − (dxz + dyz)/2 − dz² is +0.05, with z along the axis of Vzz; Pt2's d orbitals hold 8.93 electrons, and dxy + dx²−y² − (dxz + dyz)/2 − dz² is 0.00, with z along the axis of Vzz; Pt4's d orbitals hold 8.96 electrons, and dxy + dx²−y² − (dxz + dyz)/2 − dz² is −0.12, with z along the axis of Vzz. These counts move charge from anions to cations, so they compare only between sites with like neighbours, and to about 0.03 electron. A positive imbalance makes Vzz more positive, but uneven p orbitals, which aren't counted, often outweigh it.", "The gradient at Pt1, Pt2, Pt3 and Pt4 is what is left of large parts that cancel.", "At Rh1, Rh2 and Cu, a coarser mesh of k-points may change the gradient by up to a quarter, or by 0.04 × 10²¹ V/m² where it is small.", "We haven't compared a gradient at Pt1, Pt2, Pt3 and Pt4 with measurement, so the known error doesn't cover it.", "Where the asymmetry is near 1, Vzz's sign and axis say little."]}, "run_times": {"this_property": ["r²SCAN single point with electric field gradients (13 atoms, 1,120 k-points): 98 s on 16 vCPUs (Intel Xeon).", "r²SCAN single point with electric field gradients on a coarser k-mesh as a check (13 atoms, 528 k-points): 32 s on 16 vCPUs (Intel Xeon).", "r²SCAN single point (13 atoms, 528 k-points): 89 s on 16 vCPUs (Intel Xeon).", "Together these used 58 vCPU-minutes."]}}